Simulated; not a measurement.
{"formula": "CaBiO2F", "space_group": "P2_1/m", "property": "Bader charges", "method": {"name": "r²SCAN, with Bader's analysis of the density", "program": "our DFT code", "known_error": "In our tests on over 100 crystals, our DFT code's and VASP's mean charges of an element differed by 0.01 e in the median, and by about 0.3 e at most, in perchlorates, where our DFT code's match a calculation with all the electrons."}, "notes": ["Sites are numbered by element in the order of the structure's list, and are given only where an element's atoms differ by 0.05 e or more.", "A Bader charge is not an oxidation state: in a salt it's usually smaller, and in an alloy it also counts how the atoms share the space.", "Our own script averages the atoms' charges, and gives any maximum of the density on a bond between two like atoms of a non-metal or metalloid to those atoms.", "The values leave out spin–orbit coupling.", "The remaining notes are on the crystal's structure and ground state.", "With spin–orbit coupling a gap in r²SCAN is usually too narrow, so it needn't be nearer the real one than the gap without."], "values": {"mean_charges_e": {"Ca": 1.65, "Bi": 1.8, "O": -1.29, "F": -0.87}, "charges_of_unlike_sites_e": {"O1": -1.25, "O2": -1.33}, "mean_basin_volumes_Å3": {"Ca": 12.3, "Bi": 23.3, "O": 15.4, "F": 17.8}}, "structure": {"cell": {"a": 6.124, "b": 3.955, "c": 7.905, "beta": 118.42}, "sites": [["Ca", "2e", 0.2131, 0.25, 0.4583], ["Bi", "2e", 0.2148, 0.25, 0.9563], ["O", "2e", 0.9637, 0.25, 0.0864], ["O", "2e", 1.0362, 0.25, 0.6611], ["F", "2e", 0.5271, 0.25, 0.3781]], "relaxed_in": "r²SCAN", "starting_structure": "a calculated one from the Open Quantum Materials Database"}, "ground_state": {"method": "r²SCAN", "program": "our DFT code", "energy_above_hull_meV_per_atom": 51, "magnetic_order": "none"}, "notes_on_the_results": {"notes": ["The remaining notes are on the crystal's structure and ground state.", "Without spin–orbit coupling, a wide gap in r²SCAN of an oxide of Bi is typically within about 10% of the measured edge of absorption."]}, "run_times": {"this_property": ["Our DFT code, r²SCAN single point with Bader charges (10 atoms, 240 k-points): 17 s on 4 vCPUs (AMD EPYC)."]}}